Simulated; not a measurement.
{"material": "amorphous In₀.₆Sc₀.₄O₁.₅ on GaN", "family": "amorphous insulators on GaN and silicon carbide", "design": {"channel": "GaN", "host": "In", "guest": "Sc", "share": 0.4, "nitrogen": 0}, "what": "one periodic stack of amorphous In₀.₆Sc₀.₄O₁.₅ and GaN(0001), with two interfaces", "formula": "Ga120In29Sc19H18N120O81", "method": "Quenched from the melt with the learned potential PET-MAD, and partly relaxed in r²SCAN with the channel's inner planes held. The barriers use this stack's line-up, HSE06 edges for the channel, and dielectric-dependent PBE0 edges for the vibrating glass. The channel is two mirrored halves, whose backs are capped with hydrogen and face each other across a gap.", "check_against_measurements": {"summary": "Barriers for holes were compared with 18 photoemission values from three groups, mostly of simple oxides on GaN. A change of insulator within one group's values was 0.63 eV off, against 1.03 eV for predicting no change, but among the metal oxides alone it was hardly better than predicting no change. Barriers for electrons failed the same check (1.6 eV off, no better than no change), and oxynitrides, the interface's own dipole and the other properties are unchecked.", "properties": {"barrier for holes": {"bar": "missed, with an error in a change of 0.63 eV, where 0.5 was allowed and predicting no change gives 1.03", "least_change_taken_as_resolved": "0.65 eV"}}, "failed": {"barrier for electrons": "an error in a change of 1.63 eV, against a bar of 0.50 and 1.60 for predicting no change"}}, "known_limit": "Against 12 measured cases on GaN and SiC, ten of this method's conduction edges were within about 0.8 eV, as often high as low. MgO's was about 3 eV too low, and that of an oxide of Al and Ti 1.5 eV too high. So a change in the barrier for electrons between insulators was no better than predicting none.", "caveats": ["By our own rule, a cell is partly crystallised if its cations' strongest Bragg peak is over half a perfect crystal's. Glassy ones have 0.15 to 0.4 of it, and some lie between.", "The hybrid's gaps of these glasses can miss those of real films by about 2 eV either way. Silica's is 9.9 eV against a measured 8.9 (Afanas'ev and Stesmans, 2000), and MgO's barriers on GaN are 2.3 eV for holes and 0.1 for electrons, against a measured 1.2 and 2.8 (Supardan and colleagues, 2019)."], "quench_ps": 13.8, "partly_crystallised": false, "strongest_bragg_peak_of_the_cations": 0.353, "barriers_ev": {"electrons": -0.641, "holes": 1.11}, "r2scan_gap_at_one_k_point_ev": 1.859, "largest_force_left_ev_angstrom": 0.064, "structure_from_learned_potential": {"lattice_angstrom": [[9.567, 5.524, 0.0], [-9.567, 5.524, 0.0], [0.0, 0.0, 47.159]], "sites_fractional": [["Ga", 0.9945, 0.4984, 0.5962], ["Ga", 0.1611, 0.8289, 0.5945], ["Ga", 0.9975, 0.9967, 0.5951], ["Ga", 0.1652, 0.3325, 0.5959], ["Ga", 0.33, 0.6634, 0.5948], ["Ga", 0.3305, 0.1649, 0.5952], ["Ga", 0.4971, 0.4978, 0.5957], ["Ga", 0.6618, 0.827, 0.5949], ["Ga", 0.4958, 0.9951, 0.5951], ["Ga", 0.6621, 0.3309, 0.5963], ["Ga", 0.8292, 0.6637, 0.5956], ["Ga", 0.8319, 0.1636, 0.5873], ["N", 0.1621, 0.6622, 0.5813], ["N", 0.3304, 0.9972, 0.5817], ["N", 0.1636, 0.1652, 0.5816], ["N", 0.33, 0.4975, 0.5813], ["N", 0.4956, 0.8308, 0.5808], ["N", 0.4977, 0.33, 0.5815], ["N", 0.6636, 0.6623, 0.5811], ["N", 0.8304, 0.996, 0.5808], ["N", 0.6636, 0.1642, 0.5819], ["N", 0.8277, 0.4952, 0.5816], ["N", 0.9955, 0.8302, 0.5811], ["N", 0.998, 0.3331, 0.5815], ["Ga", 0.1664, 0.6663, 0.5401], ["Ga", 0.3326, 0.9997, 0.5402], ["Ga", 0.1666, 0.1667, 0.5403], ["Ga", 0.3335, 0.5, 0.5402], ["Ga", 0.4992, 0.8328, 0.54], ["Ga", 0.4997, 0.3333, 0.5403], ["Ga", 0.6662, 0.6654, 0.5402], ["Ga", 0.8331, 0.9974, 0.5391], ["Ga", 0.6643, 0.1667, 0.5394], ["Ga", 0.8326, 0.4996, 0.5405], ["Ga", 0.9993, 0.8325, 0.54], ["Ga", 0.0022, 0.3358, 0.5394], ["N", 0.0, 0.5, 0.5263], ["N", 0.1667, 0.8333, 0.5263], ["N", 0.0, 0.0, 0.5263], ["N", 0.1667, 0.3333, 0.5263], ["N", 0.3333, 0.6667, 0.5263], ["N", 0.3333, 0.1667, 0.5263], ["N", 0.5, 0.5, 0.5263], ["N", 0.6667, 0.8333, 0.5263], ["N", 0.5, 0.0, 0.5263], ["N", 0.6667, 0.3333, 0.5263], ["N", 0.8333, 0.6667, 0.5263], ["N", 0.8333, 0.1667, 0.5263], ["Ga", 0.0, 0.5, 0.4848], ["Ga", 0.1667, 0.8333, 0.4848], ["Ga", 0.0, 0.0, 0.4848], ["Ga", 0.1667, 0.3333, 0.4848], ["Ga", 0.3333, 0.6667, 0.4848], ["Ga", 0.3333, 0.1667, 0.4848], ["Ga", 0.5, 0.5, 0.4848], ["Ga", 0.6667, 0.8333, 0.4848], ["Ga", 0.5, 0.0, 0.4848], ["Ga", 0.6667, 0.3333, 0.4848], ["Ga", 0.8333, 0.6667, 0.4848], ["Ga", 0.8333, 0.1667, 0.4848], ["N", 0.1667, 0.6667, 0.4712], ["N", 0.3333, 1.0, 0.4712], ["N", 0.1667, 0.1667, 0.4712], ["N", 0.3333, 0.5, 0.4712], ["N", 0.5, 0.8333, 0.4712], ["N", 0.5, 0.3333, 0.4712], ["N", 0.6667, 0.6667, 0.4712], ["N", 0.8333, 1.0, 0.4712], ["N", 0.6667, 0.1667, 0.4712], ["N", 0.8333, 0.5, 0.4712], ["N", 0.0, 0.8333, 0.4712], ["N", 1.0, 0.3333, 0.4712], ["Ga", 0.1667, 0.6667, 0.4297], ["Ga", 0.3333, 1.0, 0.4297], ["Ga", 0.1667, 0.1667, 0.4297], ["Ga", 0.3333, 0.5, 0.4297], ["Ga", 0.5, 0.8333, 0.4297], ["Ga", 0.5, 0.3333, 0.4297], ["Ga", 0.6667, 0.6667, 0.4297], ["Ga", 0.8333, 1.0, 0.4297], ["Ga", 0.6667, 0.1667, 0.4297], ["Ga", 0.8333, 0.5, 0.4297], ["Ga", 0.0, 0.8333, 0.4297], ["Ga", 1.0, 0.3333, 0.4297], ["N", 0.0, 0.5, 0.4162], ["N", 0.1667, 0.8333, 0.4162], ["N", 0.0, 0.0, 0.4162], ["N", 0.1667, 0.3333, 0.4162], ["N", 0.3333, 0.6667, 0.4162], ["N", 0.3333, 0.1667, 0.4162], ["N", 0.5, 0.5, 0.4162], ["N", 0.6667, 0.8333, 0.4162], ["N", 0.5, 0.0, 0.4162], ["N", 0.6667, 0.3333, 0.4162], ["N", 0.8333, 0.6667, 0.4162], ["N", 0.8333, 0.1667, 0.4162], ["Ga", 0.0, 0.5, 0.3747], ["Ga", 0.1667, 0.8333, 0.3747], ["Ga", 0.0, 0.0, 0.3747], ["Ga", 0.1667, 0.3333, 0.3747], ["Ga", 0.3333, 0.6667, 0.3747], ["Ga", 0.3333, 0.1667, 0.3747], ["Ga", 0.5, 0.5, 0.3747], ["Ga", 0.6667, 0.8333, 0.3747], ["Ga", 0.5, 0.0, 0.3747], ["Ga", 0.6667, 0.3333, 0.3747], ["Ga", 0.8333, 0.6667, 0.3747], ["Ga", 0.8333, 0.1667, 0.3747], ["N", 0.1667, 0.6667, 0.3611], ["N", 0.3333, 1.0, 0.3611], ["N", 0.1667, 0.1667, 0.3611], ["N", 0.3333, 0.5, 0.3611], ["N", 0.5, 0.8333, 0.3611], ["N", 0.5, 0.3333, 0.3611], ["N", 0.6667, 0.6667, 0.3611], ["N", 0.8333, 1.0, 0.3611], ["N", 0.6667, 0.1667, 0.3611], ["N", 0.8333, 0.5, 0.3611], ["N", 0.0, 0.8333, 0.3611], ["N", 1.0, 0.3333, 0.3611], ["H", 0.3333, 1.0, 0.3395], ["H", 0.1667, 0.1667, 0.3395], ["H", 0.3333, 0.5, 0.3395], ["H", 0.5, 0.8333, 0.3395], ["H", 0.6667, 0.6667, 0.3395], ["H", 0.6667, 0.1667, 0.3395], ["H", 0.8333, 0.5, 0.3395], ["H", 0.0, 0.8333, 0.3395], ["H", 1.0, 0.3333, 0.3395], ["Ga", 0.0009, 0.5042, 0.9984], ["Ga", 0.1657, 0.8351, 0.0003], ["Ga", 0.0004, 0.0043, 0.0001], ["Ga", 0.1703, 0.3404, 0.9983], ["Ga", 0.3321, 0.6682, 0.002], ["Ga", 0.3366, 0.1673, 0.0012], ["Ga", 0.5046, 0.5056, 0.0002], ["Ga", 0.6697, 0.8357, 0.0012], ["Ga", 0.5006, 0.9988, 0.9995], ["Ga", 0.6694, 0.335, 0.9996], ["Ga", 0.8325, 0.6688, 0.9995], ["Ga", 0.8349, 0.1714, 0.9981], ["N", 0.1636, 0.668, 0.014], ["N", 0.3345, 0.9997, 0.0138], ["N", 0.1698, 0.1722, 0.0129], ["N", 0.3367, 0.5023, 0.014], ["N", 0.5017, 0.8349, 0.0143], ["N", 0.5032, 0.3359, 0.0134], ["N", 0.6688, 0.6692, 0.0142], ["N", 0.8352, 0.0063, 0.0134], ["N", 0.6675, 0.168, 0.0129], ["N", 0.8343, 0.5016, 0.0132], ["N", 0.9978, 0.8359, 0.0137], ["N", 0.0021, 0.3374, 0.0122], ["Ga", 0.1656, 0.6665, 0.055], ["Ga", 0.3336, 0.9996, 0.055], ["Ga", 0.167, 0.1678, 0.0546], ["Ga", 0.3338, 0.4998, 0.055], ["Ga", 0.5004, 0.8338, 0.0552], ["Ga", 0.5009, 0.3339, 0.0549], ["Ga", 0.6672, 0.6668, 0.0552], ["Ga", 0.8339, 0.0014, 0.0548], ["Ga", 0.6671, 0.1668, 0.0544], ["Ga", 0.8338, 0.5003, 0.0546], ["Ga", 0.9994, 0.8335, 0.0548], ["Ga", 0.0004, 0.3339, 0.0541], ["N", 0.0, 0.5, 0.0686], ["N", 0.1667, 0.8333, 0.0686], ["N", 0.0, 0.0, 0.0686], ["N", 0.1667, 0.3333, 0.0686], ["N", 0.3333, 0.6667, 0.0686], ["N", 0.3333, 0.1667, 0.0686], ["N", 0.5, 0.5, 0.0686], ["N", 0.6667, 0.8333, 0.0686], ["N", 0.5, 0.0, 0.0686], ["N", 0.6667, 0.3333, 0.0686], ["N", 0.8333, 0.6667, 0.0686], ["N", 0.8333, 0.1667, 0.0686], ["Ga", 0.0, 0.5, 0.1101], ["Ga", 0.1667, 0.8333, 0.1101], ["Ga", 0.0, 0.0, 0.1101], ["Ga", 0.1667, 0.3333, 0.1101], ["Ga", 0.3333, 0.6667, 0.1101], ["Ga", 0.3333, 0.1667, 0.1101], ["Ga", 0.5, 0.5, 0.1101], ["Ga", 0.6667, 0.8333, 0.1101], ["Ga", 0.5, 0.0, 0.1101], ["Ga", 0.6667, 0.3333, 0.1101], ["Ga", 0.8333, 0.6667, 0.1101], ["Ga", 0.8333, 0.1667, 0.1101], ["N", 0.1667, 0.6667, 0.1237], ["N", 0.3333, 1.0, 0.1237], ["N", 0.1667, 0.1667, 0.1237], ["N", 0.3333, 0.5, 0.1237], ["N", 0.5, 0.8333, 0.1237], ["N", 0.5, 0.3333, 0.1237], ["N", 0.6667, 0.6667, 0.1237], ["N", 0.8333, 1.0, 0.1237], ["N", 0.6667, 0.1667, 0.1237], ["N", 0.8333, 0.5, 0.1237], ["N", 0.0, 0.8333, 0.1237], ["N", 1.0, 0.3333, 0.1237], ["Ga", 0.1667, 0.6667, 0.1652], ["Ga", 0.3333, 1.0, 0.1652], ["Ga", 0.1667, 0.1667, 0.1652], ["Ga", 0.3333, 0.5, 0.1652], ["Ga", 0.5, 0.8333, 0.1652], ["Ga", 0.5, 0.3333, 0.1652], ["Ga", 0.6667, 0.6667, 0.1652], ["Ga", 0.8333, 1.0, 0.1652], ["Ga", 0.6667, 0.1667, 0.1652], ["Ga", 0.8333, 0.5, 0.1652], ["Ga", 0.0, 0.8333, 0.1652], ["Ga", 1.0, 0.3333, 0.1652], ["N", 0.0, 0.5, 0.1788], ["N", 0.1667, 0.8333, 0.1788], ["N", 0.0, 0.0, 0.1788], ["N", 0.1667, 0.3333, 0.1788], ["N", 0.3333, 0.6667, 0.1788], ["N", 0.3333, 0.1667, 0.1788], ["N", 0.5, 0.5, 0.1788], ["N", 0.6667, 0.8333, 0.1788], ["N", 0.5, 0.0, 0.1788], ["N", 0.6667, 0.3333, 0.1788], ["N", 0.8333, 0.6667, 0.1788], ["N", 0.8333, 0.1667, 0.1788], ["Ga", 0.0, 0.5, 0.2203], ["Ga", 0.1667, 0.8333, 0.2203], ["Ga", 0.0, 0.0, 0.2203], ["Ga", 0.1667, 0.3333, 0.2203], ["Ga", 0.3333, 0.6667, 0.2203], ["Ga", 0.3333, 0.1667, 0.2203], ["Ga", 0.5, 0.5, 0.2203], ["Ga", 0.6667, 0.8333, 0.2203], ["Ga", 0.5, 0.0, 0.2203], ["Ga", 0.6667, 0.3333, 0.2203], ["Ga", 0.8333, 0.6667, 0.2203], ["Ga", 0.8333, 0.1667, 0.2203], ["N", 0.1667, 0.6667, 0.2339], ["N", 0.3333, 1.0, 0.2339], ["N", 0.1667, 0.1667, 0.2339], ["N", 0.3333, 0.5, 0.2339], ["N", 0.5, 0.8333, 0.2339], ["N", 0.5, 0.3333, 0.2339], ["N", 0.6667, 0.6667, 0.2339], ["N", 0.8333, 1.0, 0.2339], ["N", 0.6667, 0.1667, 0.2339], ["N", 0.8333, 0.5, 0.2339], ["N", 0.0, 0.8333, 0.2339], ["N", 1.0, 0.3333, 0.2339], ["H", 0.3333, 1.0, 0.2555], ["H", 0.1667, 0.1667, 0.2555], ["H", 0.3333, 0.5, 0.2555], ["H", 0.5, 0.8333, 0.2555], ["H", 0.6667, 0.6667, 0.2555], ["H", 0.6667, 0.1667, 0.2555], ["H", 0.8333, 0.5, 0.2555], ["H", 0.0, 0.8333, 0.2555], ["H", 1.0, 0.3333, 0.2555], ["In", 0.5207, 0.1502, 0.9352], ["In", 0.6004, 0.9595, 0.7584], ["O", 0.8148, 0.3781, 0.7816], ["O", 0.8131, 0.3241, 0.6827], ["O", 0.2025, 0.1932, 0.9137], ["O", 0.7898, 0.6131, 0.7422], ["O", 0.4102, 0.9084, 0.7389], ["O", 0.0829, 0.8641, 0.737], ["O", 0.3287, 0.6825, 0.9638], ["O", 0.063, 0.9779, 0.8006], ["In", 0.6694, 0.3025, 0.8649], ["In", 0.2881, 0.8374, 0.8834], ["O", 0.6602, 0.8232, 0.7396], ["Sc", 0.8604, 0.3383, 0.9314], ["O", 0.1415, 0.9895, 0.6797], ["O", 0.9866, 0.6529, 0.683], ["In", 0.1858, 0.5419, 0.9345], ["O", 0.1971, 0.3758, 0.9594], ["O", 0.6538, 0.3202, 0.6361], ["O", 0.8377, 0.5163, 0.9106], ["O", 0.4686, 0.1458, 0.6839], ["In", 0.2156, 0.7603, 0.7815], ["O", 0.1403, 0.8424, 0.962], ["O", 0.5153, 0.5859, 0.8442], ["O", 0.4788, 0.6727, 0.6871], ["O", 0.1772, 0.5203, 0.6857], ["O", 0.1911, 0.3463, 0.7562], ["Sc", 0.9464, 0.8393, 0.7708], ["O", 0.6445, 0.9373, 0.9141], ["O", 0.5043, 0.9884, 0.9605], ["O", 0.9993, 0.5127, 0.9585], ["In", 0.328, 0.4963, 0.6595], ["O", 0.9855, 0.5032, 0.6348], ["O", 0.8322, 0.8326, 0.6952], ["Sc", 0.0885, 0.0299, 0.7193], ["O", 0.5464, 0.2783, 0.7431], ["O", 0.8322, 0.6546, 0.6342], ["In", 0.9821, 0.5853, 0.8744], ["O", 0.2683, 0.1546, 0.7375], ["O", 0.9539, 0.0169, 0.7503], ["O", 0.032, 0.3752, 0.9084], ["O", 0.6779, 0.3319, 0.9592], ["Sc", 0.0864, 0.4409, 0.7652], ["O", 0.6855, 0.4626, 0.8342], ["O", 0.1369, 0.1239, 0.8582], ["O", 0.1518, 0.3316, 0.6346], ["O", 0.6487, 0.8206, 0.6322], ["Sc", 0.3942, 0.3515, 0.7558], ["O", 0.8402, 0.1827, 0.9584], ["O", 0.9161, 0.071, 0.896], ["In", 0.9979, 0.3349, 0.6963], ["O", 0.4979, 0.3295, 0.9125], ["O", 0.7958, 0.8813, 0.856], ["O", 0.2273, 0.4084, 0.8591], ["In", 0.3487, 0.3402, 0.942], ["O", 0.1883, 0.6454, 0.8565], ["Sc", 0.8056, 0.2474, 0.8117], ["Sc", 0.148, 0.6544, 0.6575], ["O", 0.2998, 0.2403, 0.7999], ["Sc", 0.5766, 0.6766, 0.7733], ["In", 0.4023, 0.0835, 0.7267], ["In", 0.9488, 0.8234, 0.6609], ["O", 0.9963, 0.2773, 0.8012], ["O", 0.3239, 0.6613, 0.6342], ["In", 0.6515, 0.6383, 0.7102], ["O", 0.6451, 0.0909, 0.7921], ["O", 0.4712, 0.8516, 0.8612], ["O", 0.3786, 0.6593, 0.9104], ["In", 0.9923, 0.6501, 0.7284], ["Sc", 0.8171, 0.4946, 0.6599], ["O", 0.5426, 0.4765, 0.7862], ["Sc", 0.9909, 0.9231, 0.8735], ["Sc", 0.0934, 0.248, 0.8872], ["O", 0.9959, 0.1467, 0.6938], ["O", 0.3426, 0.1622, 0.9616], ["O", 0.8193, 0.6455, 0.9605], ["Sc", 0.6716, 0.4861, 0.937], ["O", 0.9006, 0.3998, 0.8474], ["O", 0.1527, 0.8194, 0.6337], ["In", 0.6464, 0.1525, 0.6646], ["In", 0.0898, 0.165, 0.7822], ["O", 0.3221, 0.938, 0.8054], ["O", 0.1894, 0.5693, 0.7967], ["Sc", 0.1573, 0.0049, 0.9398], ["In", 0.7406, 0.3047, 0.7393], ["In", 0.3108, 0.9838, 0.6577], ["O", 0.0049, 0.0207, 0.9609], ["O", 0.9243, 0.7233, 0.8582], ["In", 0.7351, 0.6846, 0.8408], ["O", 0.3264, 0.1594, 0.6344], ["O", 0.3415, 0.0134, 0.9117], ["In", 0.7112, 0.9934, 0.8744], ["O", 0.4979, 0.9966, 0.6347], ["O", 0.4781, 0.5462, 0.7392], ["Sc", 0.7946, 0.987, 0.7108], ["O", 0.6792, 0.1237, 0.8462], ["O", 0.6896, 0.2251, 0.904], ["O", 0.4523, 0.2176, 0.8489], ["O", 0.5009, 0.7952, 0.7902], ["In", 0.8339, 0.0077, 0.9384], ["O", 0.654, 0.4881, 0.6827], ["O", 0.6626, 0.9881, 0.6812], ["O", 0.0151, 0.866, 0.9129], ["In", 0.7657, 0.5333, 0.787], ["In", 0.3782, 0.6233, 0.8677], ["Sc", 0.9916, 0.6937, 0.9368], ["In", 0.1425, 0.164, 0.6576], ["In", 0.3216, 0.1537, 0.8838], ["O", 0.1304, 0.6829, 0.9094], ["In", 0.5035, 0.9432, 0.8209], ["O", 0.9972, 0.6848, 0.7801], ["O", 0.9544, 0.4287, 0.7314], ["Sc", 0.2351, 0.0503, 0.8239], ["Sc", 0.4863, 0.3368, 0.6617], ["Sc", 0.518, 0.8281, 0.657], ["O", 0.1865, 0.6445, 0.7434], ["In", 0.107, 0.4553, 0.8328], ["O", 0.4739, 0.4714, 0.6337], ["O", 0.6739, 0.8375, 0.9624], ["O", 0.3214, 0.8178, 0.6791], ["O", 0.9904, 0.9945, 0.6336], ["In", 0.3459, 0.71, 0.7138], ["O", 0.2076, 0.9433, 0.8612], ["O", 0.7498, 0.1244, 0.733], ["O", 0.3166, 0.3218, 0.6805], ["In", 0.4597, 0.3905, 0.8266], ["O", 0.7633, 0.7272, 0.7956], ["O", 0.5224, 0.5026, 0.9608], ["Sc", 0.5029, 0.8144, 0.942]]}, "structure_after_r2scan": {"lattice_angstrom": [[9.567, 5.524, 0.0], [-9.567, 5.524, 0.0], [0.0, 0.0, 47.159]], "sites_fractional": [["Ga", 0.9964, 0.4994, 0.5963], ["Ga", 0.1627, 0.8301, 0.5947], ["Ga", 0.9994, 0.9982, 0.5952], ["Ga", 0.167, 0.3337, 0.5961], ["Ga", 0.3322, 0.6647, 0.5948], ["Ga", 0.3325, 0.1661, 0.5953], ["Ga", 0.4989, 0.4985, 0.5957], ["Ga", 0.6637, 0.8282, 0.5949], ["Ga", 0.4978, 0.9962, 0.5951], ["Ga", 0.6642, 0.3323, 0.5963], ["Ga", 0.831, 0.6649, 0.5956], ["Ga", 0.8336, 0.1645, 0.5875], ["N", 0.164, 0.6637, 0.5815], ["N", 0.332, 0.9982, 0.5818], ["N", 0.1656, 0.1666, 0.5817], ["N", 0.332, 0.4985, 0.5814], ["N", 0.4976, 0.832, 0.5809], ["N", 0.4996, 0.331, 0.5816], ["N", 0.6652, 0.6631, 0.5812], ["N", 0.8323, 0.9971, 0.5808], ["N", 0.6652, 0.1654, 0.582], ["N", 0.8299, 0.4966, 0.5818], ["N", 0.9974, 0.8316, 0.5812], ["N", 0.9999, 0.3341, 0.5817], ["Ga", 0.1666, 0.6665, 0.5403], ["Ga", 0.3328, 0.9998, 0.5403], ["Ga", 0.1669, 0.167, 0.5404], ["Ga", 0.3337, 0.5001, 0.5403], ["Ga", 0.4993, 0.8329, 0.54], ["Ga", 0.4999, 0.3334, 0.5404], ["Ga", 0.6665, 0.6655, 0.5402], ["Ga", 0.8333, 0.9975, 0.5391], ["Ga", 0.6645, 0.1669, 0.5395], ["Ga", 0.8328, 0.4999, 0.5405], ["Ga", 0.9994, 0.8326, 0.5401], ["Ga", 0.0025, 0.336, 0.5395], ["N", 0.0, 0.5, 0.5263], ["N", 0.1667, 0.8333, 0.5263], ["N", 0.0, 0.0, 0.5263], ["N", 0.1667, 0.3333, 0.5263], ["N", 0.3333, 0.6667, 0.5263], ["N", 0.3333, 0.1667, 0.5263], ["N", 0.5, 0.5, 0.5263], ["N", 0.6667, 0.8333, 0.5263], ["N", 0.5, 0.0, 0.5263], ["N", 0.6667, 0.3333, 0.5263], ["N", 0.8333, 0.6667, 0.5263], ["N", 0.8333, 0.1667, 0.5263], ["Ga", 0.0, 0.5, 0.4848], ["Ga", 0.1667, 0.8333, 0.4848], ["Ga", 0.0, 0.0, 0.4848], ["Ga", 0.1667, 0.3333, 0.4848], ["Ga", 0.3333, 0.6667, 0.4848], ["Ga", 0.3333, 0.1667, 0.4848], ["Ga", 0.5, 0.5, 0.4848], ["Ga", 0.6667, 0.8333, 0.4848], ["Ga", 0.5, 0.0, 0.4848], ["Ga", 0.6667, 0.3333, 0.4848], ["Ga", 0.8333, 0.6667, 0.4848], ["Ga", 0.8333, 0.1667, 0.4848], ["N", 0.1667, 0.6667, 0.4712], ["N", 0.3333, 1.0, 0.4712], ["N", 0.1667, 0.1667, 0.4712], ["N", 0.3333, 0.5, 0.4712], ["N", 0.5, 0.8333, 0.4712], ["N", 0.5, 0.3333, 0.4712], ["N", 0.6667, 0.6667, 0.4712], ["N", 0.8333, 1.0, 0.4712], ["N", 0.6667, 0.1667, 0.4712], ["N", 0.8333, 0.5, 0.4712], ["N", 0.0, 0.8333, 0.4712], ["N", 1.0, 0.3333, 0.4712], ["Ga", 0.1667, 0.6667, 0.4297], ["Ga", 0.3333, 1.0, 0.4297], ["Ga", 0.1667, 0.1667, 0.4297], ["Ga", 0.3333, 0.5, 0.4297], ["Ga", 0.5, 0.8333, 0.4297], ["Ga", 0.5, 0.3333, 0.4297], ["Ga", 0.6667, 0.6667, 0.4297], ["Ga", 0.8333, 1.0, 0.4297], ["Ga", 0.6667, 0.1667, 0.4297], ["Ga", 0.8333, 0.5, 0.4297], ["Ga", 0.0, 0.8333, 0.4297], ["Ga", 1.0, 0.3333, 0.4297], ["N", 0.0, 0.5, 0.4162], ["N", 0.1667, 0.8333, 0.4162], ["N", 0.0, 0.0, 0.4162], ["N", 0.1667, 0.3333, 0.4162], ["N", 0.3333, 0.6667, 0.4162], ["N", 0.3333, 0.1667, 0.4162], ["N", 0.5, 0.5, 0.4162], ["N", 0.6667, 0.8333, 0.4162], ["N", 0.5, 0.0, 0.4162], ["N", 0.6667, 0.3333, 0.4162], ["N", 0.8333, 0.6667, 0.4162], ["N", 0.8333, 0.1667, 0.4162], ["Ga", 0.0, 0.5, 0.3747], ["Ga", 0.1667, 0.8333, 0.3747], ["Ga", 0.0, 0.0, 0.3747], ["Ga", 0.1667, 0.3333, 0.3747], ["Ga", 0.3333, 0.6667, 0.3747], ["Ga", 0.3333, 0.1667, 0.3747], ["Ga", 0.5, 0.5, 0.3747], ["Ga", 0.6667, 0.8333, 0.3747], ["Ga", 0.5, 0.0, 0.3747], ["Ga", 0.6667, 0.3333, 0.3747], ["Ga", 0.8333, 0.6667, 0.3747], ["Ga", 0.8333, 0.1667, 0.3747], ["N", 0.1667, 0.6667, 0.3611], ["N", 0.3333, 1.0, 0.3611], ["N", 0.1667, 0.1667, 0.3611], ["N", 0.3333, 0.5, 0.3611], ["N", 0.5, 0.8333, 0.3611], ["N", 0.5, 0.3333, 0.3611], ["N", 0.6667, 0.6667, 0.3611], ["N", 0.8333, 1.0, 0.3611], ["N", 0.6667, 0.1667, 0.3611], ["N", 0.8333, 0.5, 0.3611], ["N", 0.0, 0.8333, 0.3611], ["N", 1.0, 0.3333, 0.3611], ["H", 0.3333, 1.0, 0.3395], ["H", 0.1667, 0.1667, 0.3395], ["H", 0.3333, 0.5, 0.3395], ["H", 0.5, 0.8333, 0.3395], ["H", 0.6667, 0.6667, 0.3395], ["H", 0.6667, 0.1667, 0.3395], ["H", 0.8333, 0.5, 0.3395], ["H", 0.0, 0.8333, 0.3395], ["H", 1.0, 0.3333, 0.3395], ["Ga", 0.0014, 0.5032, 0.9986], ["Ga", 0.166, 0.8347, 0.0006], ["Ga", 0.0006, 0.0035, 0.0002], ["Ga", 0.171, 0.3396, 0.9986], ["Ga", 0.3326, 0.6679, 0.0019], ["Ga", 0.337, 0.1667, 0.0012], ["Ga", 0.5051, 0.5046, 0.0003], ["Ga", 0.6699, 0.8348, 0.0014], ["Ga", 0.501, 0.998, 0.9996], ["Ga", 0.6697, 0.3343, 0.9997], ["Ga", 0.8333, 0.6678, 0.9995], ["Ga", 0.8354, 0.1706, 0.9984], ["N", 0.1643, 0.6677, 0.014], ["N", 0.3352, 0.9994, 0.0138], ["N", 0.1702, 0.1713, 0.0129], ["N", 0.3375, 0.5023, 0.014], ["N", 0.5022, 0.8344, 0.0143], ["N", 0.5037, 0.3352, 0.0135], ["N", 0.6697, 0.6685, 0.0142], ["N", 0.8356, 0.0056, 0.0135], ["N", 0.6679, 0.1674, 0.0129], ["N", 0.8349, 0.5008, 0.0132], ["N", 0.9982, 0.8353, 0.0137], ["N", 0.0028, 0.3368, 0.0124], ["Ga", 0.1656, 0.6665, 0.0551], ["Ga", 0.3337, 0.9996, 0.055], ["Ga", 0.167, 0.1677, 0.0546], ["Ga", 0.3339, 0.4999, 0.055], ["Ga", 0.5004, 0.8338, 0.0553], ["Ga", 0.501, 0.3338, 0.0549], ["Ga", 0.6672, 0.6668, 0.0552], ["Ga", 0.8339, 0.0013, 0.0548], ["Ga", 0.667, 0.1667, 0.0545], ["Ga", 0.8338, 0.5002, 0.0546], ["Ga", 0.9993, 0.8334, 0.0549], ["Ga", 0.0005, 0.334, 0.0542], ["N", 0.0, 0.5, 0.0686], ["N", 0.1667, 0.8333, 0.0686], ["N", 0.0, 0.0, 0.0686], ["N", 0.1667, 0.3333, 0.0686], ["N", 0.3333, 0.6667, 0.0686], ["N", 0.3333, 0.1667, 0.0686], ["N", 0.5, 0.5, 0.0686], ["N", 0.6667, 0.8333, 0.0686], ["N", 0.5, 0.0, 0.0686], ["N", 0.6667, 0.3333, 0.0686], ["N", 0.8333, 0.6667, 0.0686], ["N", 0.8333, 0.1667, 0.0686], ["Ga", 0.0, 0.5, 0.1101], ["Ga", 0.1667, 0.8333, 0.1101], ["Ga", 0.0, 0.0, 0.1101], ["Ga", 0.1667, 0.3333, 0.1101], ["Ga", 0.3333, 0.6667, 0.1101], ["Ga", 0.3333, 0.1667, 0.1101], ["Ga", 0.5, 0.5, 0.1101], ["Ga", 0.6667, 0.8333, 0.1101], ["Ga", 0.5, 0.0, 0.1101], ["Ga", 0.6667, 0.3333, 0.1101], ["Ga", 0.8333, 0.6667, 0.1101], ["Ga", 0.8333, 0.1667, 0.1101], ["N", 0.1667, 0.6667, 0.1237], ["N", 0.3333, 1.0, 0.1237], ["N", 0.1667, 0.1667, 0.1237], ["N", 0.3333, 0.5, 0.1237], ["N", 0.5, 0.8333, 0.1237], ["N", 0.5, 0.3333, 0.1237], ["N", 0.6667, 0.6667, 0.1237], ["N", 0.8333, 1.0, 0.1237], ["N", 0.6667, 0.1667, 0.1237], ["N", 0.8333, 0.5, 0.1237], ["N", 0.0, 0.8333, 0.1237], ["N", 1.0, 0.3333, 0.1237], ["Ga", 0.1667, 0.6667, 0.1652], ["Ga", 0.3333, 1.0, 0.1652], ["Ga", 0.1667, 0.1667, 0.1652], ["Ga", 0.3333, 0.5, 0.1652], ["Ga", 0.5, 0.8333, 0.1652], ["Ga", 0.5, 0.3333, 0.1652], ["Ga", 0.6667, 0.6667, 0.1652], ["Ga", 0.8333, 1.0, 0.1652], ["Ga", 0.6667, 0.1667, 0.1652], ["Ga", 0.8333, 0.5, 0.1652], ["Ga", 0.0, 0.8333, 0.1652], ["Ga", 1.0, 0.3333, 0.1652], ["N", 0.0, 0.5, 0.1788], ["N", 0.1667, 0.8333, 0.1788], ["N", 0.0, 0.0, 0.1788], ["N", 0.1667, 0.3333, 0.1788], ["N", 0.3333, 0.6667, 0.1788], ["N", 0.3333, 0.1667, 0.1788], ["N", 0.5, 0.5, 0.1788], ["N", 0.6667, 0.8333, 0.1788], ["N", 0.5, 0.0, 0.1788], ["N", 0.6667, 0.3333, 0.1788], ["N", 0.8333, 0.6667, 0.1788], ["N", 0.8333, 0.1667, 0.1788], ["Ga", 0.0, 0.5, 0.2203], ["Ga", 0.1667, 0.8333, 0.2203], ["Ga", 0.0, 0.0, 0.2203], ["Ga", 0.1667, 0.3333, 0.2203], ["Ga", 0.3333, 0.6667, 0.2203], ["Ga", 0.3333, 0.1667, 0.2203], ["Ga", 0.5, 0.5, 0.2203], ["Ga", 0.6667, 0.8333, 0.2203], ["Ga", 0.5, 0.0, 0.2203], ["Ga", 0.6667, 0.3333, 0.2203], ["Ga", 0.8333, 0.6667, 0.2203], ["Ga", 0.8333, 0.1667, 0.2203], ["N", 0.1667, 0.6667, 0.2339], ["N", 0.3333, 1.0, 0.2339], ["N", 0.1667, 0.1667, 0.2339], ["N", 0.3333, 0.5, 0.2339], ["N", 0.5, 0.8333, 0.2339], ["N", 0.5, 0.3333, 0.2339], ["N", 0.6667, 0.6667, 0.2339], ["N", 0.8333, 1.0, 0.2339], ["N", 0.6667, 0.1667, 0.2339], ["N", 0.8333, 0.5, 0.2339], ["N", 0.0, 0.8333, 0.2339], ["N", 1.0, 0.3333, 0.2339], ["H", 0.3333, 1.0, 0.2555], ["H", 0.1667, 0.1667, 0.2555], ["H", 0.3333, 0.5, 0.2555], ["H", 0.5, 0.8333, 0.2555], ["H", 0.6667, 0.6667, 0.2555], ["H", 0.6667, 0.1667, 0.2555], ["H", 0.8333, 0.5, 0.2555], ["H", 0.0, 0.8333, 0.2555], ["H", 1.0, 0.3333, 0.2555], ["In", 0.5214, 0.1485, 0.9351], ["In", 0.612, 0.9618, 0.7586], ["O", 0.826, 0.3796, 0.7806], ["O", 0.8175, 0.3264, 0.6836], ["O", 0.2021, 0.1925, 0.9138], ["O", 0.7971, 0.6133, 0.7417], ["O", 0.426, 0.9139, 0.7379], ["O", 0.0885, 0.8658, 0.7375], ["O", 0.329, 0.6817, 0.9637], ["O", 0.0674, 0.9779, 0.8007], ["In", 0.6713, 0.2966, 0.8647], ["In", 0.2869, 0.837, 0.8828], ["O", 0.6741, 0.8262, 0.74], ["Sc", 0.8609, 0.3369, 0.9318], ["O", 0.1489, 0.9928, 0.68], ["O", 0.9934, 0.6553, 0.6828], ["In", 0.1877, 0.5375, 0.9345], ["O", 0.1975, 0.373, 0.9598], ["O", 0.66, 0.3234, 0.6362], ["O", 0.8412, 0.5143, 0.9112], ["O", 0.4766, 0.1497, 0.6838], ["In", 0.2136, 0.7572, 0.7832], ["O", 0.1417, 0.8425, 0.9623], ["O", 0.5197, 0.5784, 0.8461], ["O", 0.4856, 0.6781, 0.6873], ["O", 0.1855, 0.5257, 0.6855], ["O", 0.1996, 0.3477, 0.7568], ["Sc", 0.9499, 0.8406, 0.7708], ["O", 0.6441, 0.9346, 0.9139], ["O", 0.5048, 0.9866, 0.9605], ["O", 0.0016, 0.5111, 0.9586], ["In", 0.3357, 0.501, 0.6597], ["O", 0.9904, 0.504, 0.635], ["O", 0.8406, 0.8356, 0.6951], ["Sc", 0.0984, 0.0338, 0.7197], ["O", 0.5585, 0.281, 0.7434], ["O", 0.8378, 0.6569, 0.6343], ["In", 0.9845, 0.5796, 0.8752], ["O", 0.2791, 0.1554, 0.7377], ["O", 0.9631, 0.021, 0.7502], ["O", 0.0313, 0.3729, 0.9083], ["O", 0.6785, 0.331, 0.9592], ["Sc", 0.0924, 0.4413, 0.7652], ["O", 0.6899, 0.4565, 0.8333], ["O", 0.1367, 0.1222, 0.8584], ["O", 0.1585, 0.3354, 0.635], ["O", 0.6546, 0.8247, 0.6323], ["Sc", 0.4003, 0.3537, 0.7552], ["O", 0.8406, 0.1815, 0.9587], ["O", 0.9162, 0.0654, 0.8961], ["In", 0.0068, 0.3398, 0.6954], ["O", 0.4984, 0.3283, 0.9123], ["O", 0.7965, 0.8751, 0.8559], ["O", 0.2285, 0.4058, 0.8596], ["In", 0.3501, 0.3409, 0.9417], ["O", 0.1899, 0.6426, 0.8567], ["Sc", 0.8097, 0.248, 0.8113], ["Sc", 0.1543, 0.6571, 0.6572], ["O", 0.3051, 0.239, 0.8001], ["Sc", 0.583, 0.677, 0.7731], ["In", 0.4148, 0.0876, 0.7266], ["In", 0.9571, 0.8271, 0.6606], ["O", 0.0008, 0.2768, 0.8014], ["O", 0.3299, 0.6651, 0.6341], ["In", 0.6594, 0.643, 0.71], ["O", 0.6482, 0.0916, 0.7922], ["O", 0.4708, 0.8475, 0.8615], ["O", 0.3841, 0.6411, 0.9114], ["In", 0.0009, 0.6535, 0.7282], ["Sc", 0.8232, 0.4982, 0.66], ["O", 0.5461, 0.4766, 0.786], ["Sc", 0.9926, 0.9198, 0.8735], ["Sc", 0.0919, 0.2445, 0.8871], ["O", 0.0044, 0.1509, 0.6939], ["O", 0.3432, 0.162, 0.9615], ["O", 0.8222, 0.6437, 0.9605], ["Sc", 0.6736, 0.4861, 0.937], ["O", 0.9021, 0.394, 0.8479], ["O", 0.1569, 0.8226, 0.6339], ["In", 0.653, 0.1561, 0.6641], ["In", 0.096, 0.1665, 0.7827], ["O", 0.3262, 0.9363, 0.8059], ["O", 0.1919, 0.5682, 0.7971], ["Sc", 0.158, 0.0051, 0.94], ["In", 0.7521, 0.3081, 0.7376], ["In", 0.3172, 0.9874, 0.6577], ["O", 0.0043, 0.018, 0.9611], ["O", 0.924, 0.7168, 0.8594], ["In", 0.7385, 0.6789, 0.8406], ["O", 0.3316, 0.1624, 0.6345], ["O", 0.3431, 0.0127, 0.9112], ["In", 0.7124, 0.9876, 0.8742], ["O", 0.5028, 0.9993, 0.6347], ["O", 0.4856, 0.5484, 0.7388], ["Sc", 0.8042, 0.9913, 0.7102], ["O", 0.6828, 0.1203, 0.8463], ["O", 0.6908, 0.2238, 0.9042], ["O", 0.4542, 0.214, 0.8491], ["O", 0.5103, 0.7966, 0.7905], ["In", 0.8336, 0.0065, 0.9385], ["O", 0.6601, 0.4903, 0.6829], ["O", 0.6709, 0.9935, 0.6809], ["O", 0.0194, 0.8648, 0.9129], ["In", 0.7692, 0.5303, 0.7859], ["In", 0.3811, 0.6197, 0.8682], ["Sc", 0.9957, 0.6933, 0.9369], ["In", 0.1498, 0.1674, 0.6577], ["In", 0.3224, 0.154, 0.8839], ["O", 0.1368, 0.6812, 0.9097], ["In", 0.5083, 0.9418, 0.821], ["O", 0.999, 0.6858, 0.781], ["O", 0.9666, 0.433, 0.7309], ["Sc", 0.2398, 0.0502, 0.8238], ["Sc", 0.4924, 0.3397, 0.6619], ["Sc", 0.5242, 0.8321, 0.657], ["O", 0.1943, 0.6502, 0.7441], ["In", 0.1093, 0.4527, 0.833], ["O", 0.4809, 0.4755, 0.6339], ["O", 0.6735, 0.8367, 0.9626], ["O", 0.3266, 0.8208, 0.679], ["O", 0.9967, 0.9986, 0.6338], ["In", 0.352, 0.7154, 0.714], ["O", 0.2058, 0.9418, 0.861], ["O", 0.763, 0.1271, 0.7336], ["O", 0.3235, 0.326, 0.6809], ["In", 0.4656, 0.3881, 0.8263], ["O", 0.7673, 0.7249, 0.7955], ["O", 0.5244, 0.4999, 0.9611], ["Sc", 0.5032, 0.8112, 0.9419]]}, "definitions": "The barrier for holes is the channel's valence edge less the insulator's, and that for electrons is the insulator's conduction edge less the channel's. By our own rule, the glass's valence edge passes over one filled level for every 20 anions, which in oxides usually puts it 0.2 to 0.7 eV under the highest, and with nitrogen can put it further. Its conduction edge passes over up to as many empty levels that are spread over fewer than ten atoms.", "run_times": ["r²SCAN and HSE06 on the channel's crystal (4 atoms): 11 s on 16 vCPUs (Intel Xeon).", "melt, quench and vibrations of the glass with PET-MAD, 6 runs (115 atoms): 2,616 to 2,950 s each on 4 vCPUs (AMD EPYC).", "r²SCAN relaxation of the glass in the DFT code, 6 runs (115 atoms): 189 to 421 s each on 16 vCPUs (AMD EPYC, Intel Xeon).", "levels of the glass in the DFT code, once with HSE06 and twice with dielectric-dependent PBE0, 6 runs (115 atoms): 357 to 938 s each on 16 vCPUs (AMD EPYC, Intel Xeon).", "melt and quench of the insulator on the channel with PET-MAD, 10 runs (297 atoms): 809 to 1,800 s each on 16 vCPUs (AMD EPYC, Intel Xeon).", "r²SCAN relaxation of the stack in the DFT code, 10 runs (387 atoms): 400 to 753 s each on 16 vCPUs (AMD EPYC, Intel Xeon)."]}